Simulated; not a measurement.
{"formula": "RbSrAs", "space_group": "P4/nmm", "property": "refractive index and optical absorption", "method": {"name": "r²SCAN+rVV10 by independent particles, moved to HSE06's gap, without excitons, local fields, phonons or spin–orbit coupling", "program": "dft", "known_error": "In our tests on 54 crystals with direct gaps over 1.2 eV, it missed the refractive index measured below the gap by 3% on average, while Abbe numbers were about a quarter too high, and absorption near the edge was often only half the measured."}, "notes": ["The onsets share the error of HSE06's gap. In our tests on 150 semiconductors to which it gave 1 to 4 eV, HSE06 missed the measured gap by 0.3 eV on average, and was up to about 1 eV too narrow in ionic ones.", "The remaining notes are on the crystal's structure and ground state.", "The gap in r²SCAN+rVV10 is typically 20 to 30% too narrow, by our tests."], "caution": "Some of these results are doubtful; see the notes after them.", "values": {"refractive_index_at_long_wavelengths": 2.37, "electronic_permittivity": 5.63, "refractive_index_at_589_nm": 2.88, "refractive_index_at_589_nm_by_polarisation": {"across c": 2.92, "along c": 2.82}, "birefringence_at_long_wavelengths": 0.034, "birefringence_at_589_nm": 0.098, "abbe_number": null, "onset_of_direct_absorption_at_1_per_μm_eV": 2.11, "onset_above_band_gap_eV": 0.57, "onset_of_direct_absorption_at_10_per_μm_eV": 2.5, "direct_absorption_at_589_nm_per_μm": 0.98, "efficiency_of_an_ideal_solar_cell_0.5_μm_thick_by_direct_absorption_percent": 13.8}, "structure": {"origin_choice": 2, "cell": {"a": 5.409, "c": 7.957}, "sites": [["Rb", "2c", 0.25, 0.25, 0.3802], ["Sr", "2a", 0.75, 0.25, 0], ["As", "2c", 0.25, 0.25, 0.8077]], "relaxed_in": "r²SCAN+rVV10", "starting_structure": "a calculated one, made by putting other elements into a structure from the Materials Project or the Crystallography Open Database and relaxing it with the learned potential PET-OMat"}, "ground_state": {"method": "r²SCAN+rVV10", "program": "dft", "energy_above_hull_meV_per_atom": 26, "magnetic_order": "none"}, "notes_on_the_results": {"notes": ["Every transition is moved up by 0.26 eV, which makes the least direct gap 1.68 eV, as in HSE06. The band gap in HSE06 is 1.54 eV, and without phonons nothing is absorbed between the two.", "The transition across r²SCAN+rVV10's least direct gap, at Γ, is forbidden or nearly so: its Kane energy 2|p|²/m is under 0.01 eV. The first transition at that point whose mean Kane energy is 1 eV or more lies 0.40 eV higher.", "Direct absorption that is under 1 per μm, but can still matter in a thick piece, begins at the least direct gap of 1.68 eV.", "Some polarisation reaches 1 per μm at 2.09 eV, and at 2.30 eV all of them do, a spread of 0.20 eV. By axis, it is first reached at 2.09 eV across c and 2.30 eV along c.", "Up to 9 eV, the mean ε₂, smoothed by 0.1 eV, has peaks of 9.4 at 3.5 eV, 10 at 4.6 eV, 2.1 at 7.5 eV and 2.0 at 8.7 eV.", "Light of 589 nm lies above the direct gap, so the index there is the real part of a complex one, which we haven't tested and which can change fast with the wavelength. The mean index rises by 0.3937 from 656 to 486 nm, for an Abbe number of 4.8, which doesn't count, since the crystal absorbs at or near those wavelengths.", "Sunlight (AM1.5G) offers 27.8 mA/cm² above the band gap of 1.54 eV, of which a film 500 nm thick on a mirror, with no reflection at its front, absorbs 12.4 by direct transitions. With only the radiative loss of a perfect absorber with that gap, a film's efficiency would be 13.8%.", "The remaining notes are on the crystal's structure and ground state.", "The crystal lies 26 meV per atom above another structure of this formula, one from OQMD in space group Pnma."]}, "run_times": {"this_property": ["HSE06 single point (6 atoms, 64 k-points): 18 s on 16 vCPUs (Intel Xeon).", "r²SCAN+rVV10 single point with independent-particle optics (6 atoms, 72 k-points, 84 bands, k·p interpolation between the k-points): 27 s on 4 vCPUs (AMD EPYC).", "r²SCAN+rVV10 single point with independent-particle optics (6 atoms, 72 k-points, 1 k-point for the optics, 22 empty bands): 15 s on 4 vCPUs (AMD EPYC).", "Together these used 7.6 vCPU-minutes."]}}